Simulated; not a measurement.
{"property": "core-level binding energies and their shifts (XPS)", "surface": "W(110), with half a layer of O in threefold hollows (2×1)", "species": "What this step leaves on the surface.", "step": "Dissociative adsorption, on W(110), with half a layer of O in threefold hollows (2×1): H₂S dissociates at a bond to H", "equation": "H₂S → SH* + H*", "notation": "A star marks what is bound to the surface.", "molecules": ["H₂S, hydrogen sulfide"], "structure_from": "r²SCAN+rVV10 in our DFT code relaxed it, after a search with a learned potential. In that functional the step's energy is -2.19 eV, where a negative one is downhill. That doesn't show that the step occurs, and the product may have lower forms.", "series": ["Core levels after a step on several surfaces: H₂S dissociates at a bond to H, changing the surface", "Core levels after a step on W(110), with half a layer of O in threefold hollows (2×1): HY dissociates at a bond to H, changing the molecule HY"], "slab": "The slab was cut from the bulk crystal, with 4 atomic layers. The lowest 2 are held at the bulk's places. Here its cell has 64 W, 8 O, S and 2 H in all, on 1.13 nm², which makes 0.88 of the added species per nm².", "definition": "A binding energy is the energy that takes one electron out of that atom's core shell, with the other electrons relaxed and the nuclei held, as in the main line of an X-ray photoelectron spectrum (XPS). It counts from the Fermi level. For a shift from a gas, the clean face's work function is added. A shift is this line less the other, so that a positive one is a higher binding energy. Its initial-state part is the change in the depth of the shell's Kohn–Sham level without a hole, and its final-state part is the rest, which is negative where the hole is better screened. Satellites, multiplets and vibrations are left out.", "method": "Plane-wave PAW DFT in VASP 6.6.1, in r²SCAN, RPBE and PBEsol, all on that one structure, with a cutoff of 450 eV, real-space projectors, Gaussian smearing of 0.15 eV, a Γ-centred 3×3 mesh, and the Coulomb kernel cut off across the vacuum. The PAW files are W_sv_GW, O, S_GW and H. Each energy is the difference of two self-consistent total energies, with and without the hole (ΔSCF). The hole is spherical and has no spin, and the rest of the core is frozen. The runs have no spin. The electron goes to the Fermi level. Our own classical correction, for a charge and its mirror image with the calculated dipole, takes out the repulsion of the hole's periodic images. Charges are Bader's, from critic2, and count the hole's own. They're only a rough guide to a shift, since a hole makes its atom's basin swell, and the border between two atoms of one element moves easily. So a species' gain of Bader electrons overstates what the hole draws from the slab, most of all where its atom is bonded to the surface. A bond here is a distance within about 0.4 Å of the sum of two covalent radii.", "scale": "The calculation gives only differences, so each functional is made to match one measured line of each element, which no shift depends on: S 2p3/2 at 170.2 eV in H2S gas (as given by Jolly, 1980); W 4f7/2 at 31.4 eV from the Fermi level in tungsten (as given by the X-Ray Data Booklet).", "known_errors": "Our lab check was on faces of metals, clean and with atoms or small molecules. r²SCAN missed 19 measured shifts of the substrate's own top atoms by 0.07 eV on average, or 20% of their mean size (RPBE by 0.06 eV and PBEsol by 0.06 eV), and by 0.1 at most, and had the right sign in 15 of the 15 of 0.2 eV or more. It missed 34 binding energies by 0.20 eV on average, or 0.05% (RPBE by 0.26 eV and PBEsol by 0.27 eV), and by 0.7 at most. In a change of those from one species or surface to another it missed by 0.29 eV, or 23% of the changes' mean size. That met our own marks. It had no case like this one, with such a species on this sort of substrate, so these values' errors may be larger. On the molecules by which we chose the PAW files, r²SCAN's shifts differed on average from those of all-electron PySCF, whose whole core relaxes, by 0.29 eV for S (6%; 6 molecules; 0.05 eV in the final-state part alone) and 0.07 eV for W (1%; 4 molecules; 0.03 eV in the final-state part alone). In tests on Al, Cu or Ru, a line moved by 0.02 eV on average and 0.07 at most with the holes twice as far apart, at the same coverage (6 holes, in PBEsol); by 0.01 eV on average and 0.02 at most with a finer k-mesh (6 holes, in PBEsol); by 0.04 eV on average and 0.14 at most with a cutoff of 600 eV and exact projectors (6 holes, in r²SCAN). At the top of a tall species the holes' distance moved one by 0.11 eV. No thicker slab of a metal was tested. No shift of a surface species from a free molecule was checked against measurements, and such a one also has the error of the face's vacuum level. The lines are for this coverage, and include the field of the species in the other cells. In three PBEsol tests outside metals, a quarter of the coverage moved a line by 0.14 to 0.37 eV, or 14 to 27% of the species' change to the vacuum level. A line also depends on its structure: bonds 0.02 Å shorter moved one molecule's Hf 4f by 0.22 eV.", "not_calculated": "The lines of 1 further sort of atom in or beside the species.", "substrate": {"about": "Its own lines are of a hole in a supercell of 64 atoms of the bulk crystal, at the slab's calculated lattice. The scales' crystals have lattices of their own, so even a pure metal's line can differ a little from the one that sets its scale.", "binding_energy_eV": {"W 4f7/2": {"r²SCAN": 31.39, "RPBE": 31.39, "PBEsol": 31.39}}, "clean_face's_work_function_eV": {"r²SCAN": 5.08, "RPBE": 4.87, "PBEsol": 5.15}, "work_function_with_the_species_in_r²SCAN_eV": 4.97}, "lines": [{"line": "S 2p3/2", "atom": "S1", "which_is": "S in SH, bonded to H, and to 3 W of the surface", "atoms_like_it_with_itself": 1, "bond_lengths_ang": {"H": [1.36], "surface W": [2.48, 2.51, 2.87]}, "height_over_the_clean_face's_outermost_heavy_atom_ang": 0.9, "binding_energy_eV": {"r²SCAN": 162.34, "RPBE": 162.4, "PBEsol": 162.43}, "shifts": [{"from": "free H2S's S bonded to 2 H", "eV": {"r²SCAN": -2.78, "RPBE": -2.92, "PBEsol": -2.62}, "initial-state_part_in_r²SCAN_eV": 1.2, "final-state_part_in_r²SCAN_eV": -3.98}], "in_r²SCAN": {"bader_charge_without_and_with_the_hole_e": [-0.47, -0.39], "species'_gain_of_bader_electrons_with_the_hole": 0.68, "correction_for_the_hole's_images_already_included_eV": -0.01}}, {"line": "W 4f7/2", "atom": "W2", "which_is": "surface W bonded to H, O and 10 W, and to S of the species", "atoms_like_it_with_itself": 1, "bond_lengths_ang": {"H": [2.05], "O": [2.13], "W": "2.69 to 3.26", "species S": [2.51]}, "height_over_the_clean_face's_outermost_heavy_atom_ang": -1.1, "binding_energy_eV": {"r²SCAN": 31.71, "RPBE": 31.68, "PBEsol": 31.67}, "shifts": [{"from": "the substrate's own line", "eV": {"r²SCAN": 0.32, "RPBE": 0.29, "PBEsol": 0.28}, "initial-state_part_in_r²SCAN_eV": 0.46, "final-state_part_in_r²SCAN_eV": -0.14}], "in_r²SCAN": {"bader_charge_without_and_with_the_hole_e": [0.66, 0.1], "correction_for_the_hole's_images_already_included_eV": 0.0}}, {"line": "W 4f7/2", "atom": "W3", "which_is": "surface W bonded to H, O and 10 W", "atoms_like_it_with_itself": 1, "bond_lengths_ang": {"H": [1.86], "O": [2.06], "W": "2.65 to 3.22"}, "height_over_the_clean_face's_outermost_heavy_atom_ang": -1.2, "binding_energy_eV": {"r²SCAN": 31.57, "RPBE": 31.55, "PBEsol": 31.54}, "shifts": [{"from": "the substrate's own line", "eV": {"r²SCAN": 0.18, "RPBE": 0.15, "PBEsol": 0.15}, "initial-state_part_in_r²SCAN_eV": 0.27, "final-state_part_in_r²SCAN_eV": -0.09}], "in_r²SCAN": {"bader_charge_without_and_with_the_hole_e": [0.55, -0.01], "correction_for_the_hole's_images_already_included_eV": 0.0}}, {"line": "W 4f7/2", "atom": "W4", "which_is": "surface W bonded to O and 10 W, and to S of the species", "atoms_like_it_with_itself": 1, "bond_lengths_ang": {"O": [2.12], "W": "2.64 to 3.22", "species S": [2.48]}, "height_over_the_clean_face's_outermost_heavy_atom_ang": -1.1, "binding_energy_eV": {"r²SCAN": 31.58, "RPBE": 31.55, "PBEsol": 31.55}, "shifts": [{"from": "the substrate's own line", "eV": {"r²SCAN": 0.19, "RPBE": 0.16, "PBEsol": 0.16}, "initial-state_part_in_r²SCAN_eV": 0.32, "final-state_part_in_r²SCAN_eV": -0.13}], "in_r²SCAN": {"bader_charge_without_and_with_the_hole_e": [0.53, -0.05], "correction_for_the_hole's_images_already_included_eV": 0.0}}, {"line": "W 4f7/2", "atom": "W5", "which_is": "surface W bonded to 2 O and 10 W, and to S of the species", "atoms_like_it_with_itself": 1, "bond_lengths_ang": {"O": [2.04, 2.08], "W": "2.67 to 3.22", "species S": [2.87]}, "height_over_the_clean_face's_outermost_heavy_atom_ang": -1.2, "binding_energy_eV": {"r²SCAN": 31.77, "RPBE": 31.73, "PBEsol": 31.73}, "shifts": [{"from": "the substrate's own line", "eV": {"r²SCAN": 0.38, "RPBE": 0.34, "PBEsol": 0.34}, "initial-state_part_in_r²SCAN_eV": 0.5, "final-state_part_in_r²SCAN_eV": -0.12}], "in_r²SCAN": {"bader_charge_without_and_with_the_hole_e": [0.69, 0.15], "correction_for_the_hole's_images_already_included_eV": 0.0}}], "agreement_of_the_functionals": {"shifts_whose_sign_they_agree_on": 5, "shifts_whose_sign_they_disagree_on": 0, "their_mean_span": "0.09 eV, or 12% of the shifts' mean size"}, "clean_face's_top_atoms'_binding_energies_in_r²SCAN_eV": ["W bonded to 2 O and 10 W, 1.1 Å deep: 31.77", "W bonded to O and 10 W, 1.2 Å deep: 31.50", "W bonded to 14 W, 3.4 Å deep: 31.40"], "structure": {"about": "In Å, with z along the outward normal. The atoms with lines are numbered, and the rest of the species and the slab's nearest atoms follow.", "cell_ang": [[10.951, 0.0, 0.0], [-3.65, 10.325, 0.0], [0.0, 0.0, 20.0]], "atoms": ["S1 0.00 0.00 0.00", "W2 1.11 -1.11 -1.96", "W3 2.03 -3.69 -2.03", "W4 0.19 1.46 -2.00", "W5 -1.58 -1.23 -2.05", "H 1.15 0.24 0.70", "H 0.89 -2.82 -0.85", "O -2.97 -0.28 -0.89", "O 3.52 -2.88 -0.86", "O -2.02 -2.88 -0.87", "O 1.73 2.36 -0.85", "O 2.71 -0.27 -0.83", "W -2.45 1.37 -2.03", "W -0.62 -3.80 -2.03", "W -2.44 -2.48 -4.25", "W 3.02 -2.47 -4.22", "W -0.70 4.04 -2.07", "W 1.20 -5.05 -4.27", "W -0.61 0.11 -4.25", "W 2.11 0.12 -4.21", "W 1.22 2.70 -4.24", "W 0.29 -2.47 -4.26", "W -4.38 -1.11 -2.09", "W 4.88 -3.80 -2.03", "W 3.98 -1.22 -2.04", "W 3.05 1.36 -2.03", "W -1.53 2.69 -4.27", "W -3.45 -3.69 -2.09", "W -3.35 0.11 -4.25", "O 0.72 4.87 -0.88"]}, "run_times": ["the ground state of a slab in VASP, in PBEsol and then RPBE and then r²SCAN (75 atoms): 5,469 s on 16 vCPUs (AMD EPYC).", "a core hole of a slab in VASP, in PBEsol and then RPBE and then r²SCAN, 5 runs (75 atoms): 3,240 to 9,466 s each on 16 vCPUs (AMD EPYC, Intel Xeon)."]}